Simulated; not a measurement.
{"formula": "Bi2FeTiO6", "space_group": "P1", "property": "altermagnetism and spin splitting", "method": {"name": "r²SCAN+U (U = 2.5 eV on Fe and 1.4 eV on Ti)", "program": "dft", "known_error": "Its classing of a given order agreed with a second analysis for all 137 antiferromagnets in our tests, so it is as sure as the calculated order and structure."}, "notes": ["The values leave out spin–orbit coupling.", "The remaining notes are on the crystal's structure and ground state.", "In our tests on oxides, the gap in r²SCAN with a U missed measured ones by 0.5 eV on average, and was about as often too wide as too narrow.", "With spin–orbit coupling a gap in r²SCAN+U is usually too narrow, so it needn't be nearer the real one than the gap without.", "r²SCAN+U can choose the wrong magnetic order, or give one to a crystal that really has none.", "With a U, an order of the d orbitals can distort a crystal far more than it really does."], "caution": "The crystal's structure or ground state is in some doubt; see the notes after the results.", "structure": {"cell": {"a": 5.575, "b": 5.648, "c": 5.658, "alpha": 92.71, "beta": 118.37, "gamma": 118.22}, "sites": [["Bi", "1a", 0, 0, 0], ["Bi", "1a", 0.0176, 0.5134, 0.508], ["Fe", "1a", 0.4565, 0.2314, 0.674], ["Ti", "1a", 0.4457, 0.7281, 0.164], ["O", "1a", 0.3072, 0.3964, 0.8501], ["O", "1a", 0.3477, 0.4745, 0.3561], ["O", "1a", 0.47, 0.0343, 0.3543], ["O", "1a", 0.4699, 0.9193, 0.8536], ["O", "1a", 0.901, 0.8903, 0.3372], ["O", "1a", 0.9512, 0.5729, 0.8694]], "relaxed_in": "r²SCAN+U (U = 2.5 eV on Fe and 1.4 eV on Ti)", "starting_structure": "a calculated one from the Materials Project"}, "values": {"is_altermagnet": false, "largest_spin_moment_within_a_sphere_μB": 3.38}, "ground_state": {"method": "r²SCAN+U", "program": "dft", "energy_above_hull_meV_per_atom": 39, "magnetic_order": "antiferromagnetic"}, "notes_on_the_results": {"notes": ["In the calculated order, spins are opposed in all of the Fe–Fe pairs at 5.58 Å and in all at 5.65 Å. The real crystal's pattern can be another.", "It isn't an altermagnet, since a translation takes one spin's atoms to the other's, which makes the two spins' bands the same at every k-point. None of the orders that were searched is one.", "The remaining notes are on the crystal's structure and ground state.", "The crystal's relaxation began in space group R3 with 10 atoms in the primitive cell, and didn't keep that symmetry."]}}